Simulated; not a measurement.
{"formula": "RbCdBr3", "space_group": "Pnma", "property": "spin–orbit splittings at the band edges", "method": {"name": "r²SCAN with spin–orbit coupling", "program": "dft", "known_error": "In our tests on 11 semiconductors with no atom heavier than tellurium, r²SCAN's split-off energies were typically 5% under the measured ones (in Carrier and Wei, arXiv:cond-mat/0403409), while its gaps are usually too narrow, and its spin splittings have had only one test against measurement (Sakano et al., arXiv:1205.3005)."}, "notes": ["The bands, and so the gap, were made self-consistent with spin–orbit coupling, with no atom moved.", "The crystal has an inversion, which with time reversal keeps every level twofold, so no band's spins are split.", "Coordinates of k are in the reciprocal axes of the conventional cell.", "The remaining notes are on the crystal's structure and ground state.", "The gap of a halide in r²SCAN+rVV10 is typically 25 to 35% too narrow, by our tests."], "caution": "The crystal's structure or ground state is in some doubt; see the notes after the results.", "values": {"r²SCAN_gap_without_the_coupling_eV": 3.52, "r²SCAN_gap_with_the_coupling_eV": 3.45, "valence_top_at": "near k = (0, 0.19, 0.5)", "conduction_bottom_at": "Γ", "valence_spin_splitting_meV": 0, "valence_spin_splitting_coefficient_α_eV_Å": 0, "conduction_spin_splitting_meV": 0, "conduction_spin_splitting_coefficient_α_eV_Å": 0}, "structure": {"cell": {"a": 9.397, "b": 4.197, "c": 15.585}, "sites": [["Rb", "4c", 0.0719, 0.25, 0.1733], ["Cd", "4c", 0.3358, 0.25, 0.9433], ["Br", "4c", 0.2133, 0.25, 0.7893], ["Br", "4c", 0.3324, 0.25, 0.5047], ["Br", "4c", 0.4722, 0.25, 0.1031]], "relaxed_in": "r²SCAN+rVV10", "starting_structure": "a calculated one from the Materials Project"}, "ground_state": {"method": "r²SCAN+rVV10", "program": "dft", "energy_above_hull_meV_per_atom": 0, "magnetic_order": "none"}, "notes_on_the_results": {"notes": ["Without the coupling, neither edge is a threefold level that lies clear of the other bands, so no split-off energy is given.", "The remaining notes are on the crystal's structure and ground state.", "Learned potentials relaxed some other structures of this formula and put them higher, and DFT didn't calculate them, so one may still be lower."]}, "run_times": {"this_property": ["r²SCAN single point, 2 runs (20 atoms): 15 s (16 k-points) and 31 s (72 k-points) on 4 vCPUs (AMD EPYC).", "r²SCAN single point with band energies (20 atoms, 16 k-points, bands at 46 k-points): 13 s on 16 vCPUs (AMD EPYC).", "r²SCAN single point with band energies (20 atoms, 16 k-points, bands at 11 k-points): 23 s on 4 vCPUs (AMD EPYC).", "r²SCAN+SOC single point with band energies (20 atoms, 16 k-points, with a search for the band edges over many further k-points): 28 s on 16 vCPUs (AMD EPYC).", "Together these used 16 vCPU-minutes."]}}